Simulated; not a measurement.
{"series": "on hydroxylated α-Al₂O₃(0001), with 15.3 bridging OH per nm²: SiH₃L binds at O–H and loses L as HL", "what_changes": "the ligand L", "about": "These values are gathered from the members' own records, and the series may have further members that aren't given here. A pair of members is compared in the methods that have both. The methods disagree on it if two put it in opposite orders, each by more than any stated margin, and it's otherwise too close to tell if one is within that margin. Signs are counted likewise. A percentage is null where the mean size is within the margin. Agreement between methods doesn't show that they're right.", "quantities": [{"quantity": "the barrier from the lowest earlier minimum on the surface to the saddle, in eV", "methods_and_checks": ["Plane-wave PAW DFT on slabs in the DFT code, with no zero-point terms. A learned potential proposed the structures, r²SCAN+rVV10 converged them, and any other method is a single point on those. This sort of step missed our check against measurements. Against 4 measured apparent activation energies, of silanes with silica's OH and of water with Al–CH₃, with zero-point terms added, r²SCAN+rVV10 was off by 0.27 eV on average (31% of their mean size), and too low in 2. On the same structures the error was 0.26 eV (30%) in HSE06-D3(BJ), 0.28 eV (33%) in rev-vdW-DF2, 0.48 eV (56%) in RPBE. Of 5 differences over 0.3 eV between those cases, r²SCAN+rVV10 had the right sign in 3, and was off by 0.45 eV (55%) on average. One reference was measured in supercritical CO₂, and one is our slope through two measured rates. No barrier of a metal precursor, or on a nitride, was checked. As a rough test of energies, one molecule's ligand exchanges in r²SCAN+rVV10 released this share of a whole cycle's measured heat, which includes the film's condensation: 72% for Al₂O₃. RPBE has no dispersion term, so can put a state that dispersion binds, as it does a large adsorbed molecule, far too high. The methods' agreement is therefore also counted without it."], "members": [{"member": "NSi₂H₆", "r²SCAN+rVV10": 0.82, "HSE06-D3(BJ)": 0.81, "rev-vdW-DF2": 0.82, "RPBE": 1.16, "ωB97M-V": 1.02}, {"member": "NiPr₂", "r²SCAN+rVV10": 0.98, "HSE06-D3(BJ)": 0.98, "rev-vdW-DF2": 0.94, "RPBE": 1.31, "ωB97M-V": 1.17}, {"member": "SiH₃", "note": "Its own record lists a doubt.", "r²SCAN+rVV10": 1.51, "HSE06-D3(BJ)": 1.42, "rev-vdW-DF2": 1.49, "RPBE": 1.92, "ωB97M-V": 1.51}], "agreement": {"margin": 0.03, "all methods but RPBE": {"on_each_member's_sign": {"agree": 3, "disagree": 0}, "on_each_pair's_order": {"agree": 3, "disagree": 0}}, "all methods": {"on_each_member's_sign": {"agree": 3, "disagree": 0}, "on_each_pair's_order": {"agree": 3, "disagree": 0}}, "HSE06-D3(BJ) against r²SCAN+rVV10": {"on_each_member's_sign": {"agree": 3, "disagree": 0}, "on_each_pair's_order": {"agree": 3, "disagree": 0}, "mean_difference": -0.0333, "mean_absolute_difference_as_percent_of_the_mean_size": 3.0, "mean_absolute_difference_in_changes_between_members_as_percent_of_their_mean_size": 13.0}, "rev-vdW-DF2 against r²SCAN+rVV10": {"on_each_member's_sign": {"agree": 3, "disagree": 0}, "on_each_pair's_order": {"agree": 3, "disagree": 0}, "mean_difference": -0.02, "mean_absolute_difference_as_percent_of_the_mean_size": 1.8, "mean_absolute_difference_in_changes_between_members_as_percent_of_their_mean_size": 5.8}, "ωB97M-V against r²SCAN+rVV10": {"on_each_member's_sign": {"agree": 3, "disagree": 0}, "on_each_pair's_order": {"agree": 3, "disagree": 0}, "mean_difference": 0.13, "mean_absolute_difference_as_percent_of_the_mean_size": 11.8, "mean_absolute_difference_in_changes_between_members_as_percent_of_their_mean_size": 29.0}, "RPBE against r²SCAN+rVV10": {"on_each_member's_sign": {"agree": 3, "disagree": 0}, "on_each_pair's_order": {"agree": 3, "disagree": 0}, "mean_difference": 0.36, "mean_absolute_difference_as_percent_of_the_mean_size": 32.6, "mean_absolute_difference_in_changes_between_members_as_percent_of_their_mean_size": 11.6}}}, {"quantity": "the largest rise on the whole way from the reactants to the products, any desorption included, in eV", "methods_and_checks": ["Plane-wave PAW DFT on slabs in the DFT code, with no zero-point terms. A learned potential proposed the structures, r²SCAN+rVV10 converged them, and any other method is a single point on those. This sort of step missed our check against measurements. Against 4 measured apparent activation energies, of silanes with silica's OH and of water with Al–CH₃, with zero-point terms added, r²SCAN+rVV10 was off by 0.27 eV on average (31% of their mean size), and too low in 2. On the same structures the error was 0.26 eV (30%) in HSE06-D3(BJ), 0.28 eV (33%) in rev-vdW-DF2, 0.48 eV (56%) in RPBE. Of 5 differences over 0.3 eV between those cases, r²SCAN+rVV10 had the right sign in 3, and was off by 0.45 eV (55%) on average. One reference was measured in supercritical CO₂, and one is our slope through two measured rates. No barrier of a metal precursor, or on a nitride, was checked. As a rough test of energies, one molecule's ligand exchanges in r²SCAN+rVV10 released this share of a whole cycle's measured heat, which includes the film's condensation: 72% for Al₂O₃. RPBE has no dispersion term, so can put a state that dispersion binds, as it does a large adsorbed molecule, far too high. The methods' agreement is therefore also counted without it."], "members": [{"member": "NSi₂H₆", "r²SCAN+rVV10": 0.85, "HSE06-D3(BJ)": 0.98, "rev-vdW-DF2": 0.82, "RPBE": 1.52, "ωB97M-V": 1.02}, {"member": "NiPr₂", "r²SCAN+rVV10": 0.98, "HSE06-D3(BJ)": 0.98, "rev-vdW-DF2": 0.94, "RPBE": 1.82, "ωB97M-V": 1.17}, {"member": "SiH₃", "note": "Its own record lists a doubt.", "r²SCAN+rVV10": 1.51, "HSE06-D3(BJ)": 1.42, "rev-vdW-DF2": 1.49, "RPBE": 2.16, "ωB97M-V": 1.51}], "agreement": {"margin": 0.03, "all methods but RPBE": {"on_each_member's_sign": {"agree": 3, "disagree": 0}, "on_each_pair's_order": {"agree": 2, "disagree": 0, "too_close_to_tell": 1}}, "all methods": {"on_each_member's_sign": {"agree": 3, "disagree": 0}, "on_each_pair's_order": {"agree": 2, "disagree": 0, "too_close_to_tell": 1}}, "HSE06-D3(BJ) against r²SCAN+rVV10": {"on_each_member's_sign": {"agree": 3, "disagree": 0}, "on_each_pair's_order": {"agree": 2, "disagree": 0, "too_close_to_tell": 1}, "mean_difference": 0.0133, "mean_absolute_difference_as_percent_of_the_mean_size": 6.6, "mean_absolute_difference_in_changes_between_members_as_percent_of_their_mean_size": 33.3}, "rev-vdW-DF2 against r²SCAN+rVV10": {"on_each_member's_sign": {"agree": 3, "disagree": 0}, "on_each_pair's_order": {"agree": 3, "disagree": 0}, "mean_difference": -0.03, "mean_absolute_difference_as_percent_of_the_mean_size": 2.7, "mean_absolute_difference_in_changes_between_members_as_percent_of_their_mean_size": 3.0}, "ωB97M-V against r²SCAN+rVV10": {"on_each_member's_sign": {"agree": 3, "disagree": 0}, "on_each_pair's_order": {"agree": 3, "disagree": 0}, "mean_difference": 0.12, "mean_absolute_difference_as_percent_of_the_mean_size": 10.8, "mean_absolute_difference_in_changes_between_members_as_percent_of_their_mean_size": 28.8}, "RPBE against r²SCAN+rVV10": {"on_each_member's_sign": {"agree": 3, "disagree": 0}, "on_each_pair's_order": {"agree": 3, "disagree": 0}, "mean_difference": 0.72, "mean_absolute_difference_as_percent_of_the_mean_size": 64.7, "mean_absolute_difference_in_changes_between_members_as_percent_of_their_mean_size": 28.8}}}, {"quantity": "the saddle's energy from the gas, in eV", "methods_and_checks": ["Plane-wave PAW DFT on slabs in the DFT code, with no zero-point terms. A learned potential proposed the structures, r²SCAN+rVV10 converged them, and any other method is a single point on those. This sort of step missed our check against measurements. Against 4 measured apparent activation energies, of silanes with silica's OH and of water with Al–CH₃, with zero-point terms added, r²SCAN+rVV10 was off by 0.27 eV on average (31% of their mean size), and too low in 2. On the same structures the error was 0.26 eV (30%) in HSE06-D3(BJ), 0.28 eV (33%) in rev-vdW-DF2, 0.48 eV (56%) in RPBE. Of 5 differences over 0.3 eV between those cases, r²SCAN+rVV10 had the right sign in 3, and was off by 0.45 eV (55%) on average. One reference was measured in supercritical CO₂, and one is our slope through two measured rates. No barrier of a metal precursor, or on a nitride, was checked. As a rough test of energies, one molecule's ligand exchanges in r²SCAN+rVV10 released this share of a whole cycle's measured heat, which includes the film's condensation: 72% for Al₂O₃. RPBE has no dispersion term, so can put a state that dispersion binds, as it does a large adsorbed molecule, far too high. The methods' agreement is therefore also counted without it."], "members": [{"member": "NSi₂H₆", "r²SCAN+rVV10": 0.24, "HSE06-D3(BJ)": 0.03, "rev-vdW-DF2": 0.27, "RPBE": 1.52, "ωB97M-V": 0.37}, {"member": "NiPr₂", "r²SCAN+rVV10": 0.32, "HSE06-D3(BJ)": 0.22, "rev-vdW-DF2": 0.37, "RPBE": 1.82, "ωB97M-V": 0.44}, {"member": "SiH₃", "note": "Its own record lists a doubt.", "r²SCAN+rVV10": 1.12, "HSE06-D3(BJ)": 0.91, "rev-vdW-DF2": 1.13, "RPBE": 2.16, "ωB97M-V": 1.07}], "agreement": {"margin": 0.03, "all methods but RPBE": {"on_each_member's_sign": {"agree": 2, "disagree": 0, "too_close_to_tell": 1}, "on_each_pair's_order": {"agree": 3, "disagree": 0}}, "all methods": {"on_each_member's_sign": {"agree": 2, "disagree": 0, "too_close_to_tell": 1}, "on_each_pair's_order": {"agree": 3, "disagree": 0}}, "HSE06-D3(BJ) against r²SCAN+rVV10": {"on_each_member's_sign": {"agree": 2, "disagree": 0, "too_close_to_tell": 1}, "on_each_pair's_order": {"agree": 3, "disagree": 0}, "mean_difference": -0.173, "mean_absolute_difference_as_percent_of_the_mean_size": 31.0, "mean_absolute_difference_in_changes_between_members_as_percent_of_their_mean_size": 12.5}, "rev-vdW-DF2 against r²SCAN+rVV10": {"on_each_member's_sign": {"agree": 3, "disagree": 0}, "on_each_pair's_order": {"agree": 3, "disagree": 0}, "mean_difference": 0.03, "mean_absolute_difference_as_percent_of_the_mean_size": 5.4, "mean_absolute_difference_in_changes_between_members_as_percent_of_their_mean_size": 4.5}, "ωB97M-V against r²SCAN+rVV10": {"on_each_member's_sign": {"agree": 3, "disagree": 0}, "on_each_pair's_order": {"agree": 3, "disagree": 0}, "mean_difference": 0.0667, "mean_absolute_difference_as_percent_of_the_mean_size": 17.9, "mean_absolute_difference_in_changes_between_members_as_percent_of_their_mean_size": 20.5}, "RPBE against r²SCAN+rVV10": {"on_each_member's_sign": {"agree": 3, "disagree": 0}, "on_each_pair's_order": {"agree": 3, "disagree": 0}, "mean_difference": 1.27, "mean_absolute_difference_as_percent_of_the_mean_size": 227.4, "mean_absolute_difference_in_changes_between_members_as_percent_of_their_mean_size": 52.3}}}, {"quantity": "the adsorption energy, in eV", "methods_and_checks": ["Plane-wave PAW DFT on slabs in the DFT code, with no zero-point terms. A learned potential proposed the structures, r²SCAN+rVV10 converged them, and any other method is a single point on those. This sort of step missed our check against measurements. Against 4 measured apparent activation energies, of silanes with silica's OH and of water with Al–CH₃, with zero-point terms added, r²SCAN+rVV10 was off by 0.27 eV on average (31% of their mean size), and too low in 2. On the same structures the error was 0.26 eV (30%) in HSE06-D3(BJ), 0.28 eV (33%) in rev-vdW-DF2, 0.48 eV (56%) in RPBE. Of 5 differences over 0.3 eV between those cases, r²SCAN+rVV10 had the right sign in 3, and was off by 0.45 eV (55%) on average. One reference was measured in supercritical CO₂, and one is our slope through two measured rates. No barrier of a metal precursor, or on a nitride, was checked. As a rough test of energies, one molecule's ligand exchanges in r²SCAN+rVV10 released this share of a whole cycle's measured heat, which includes the film's condensation: 72% for Al₂O₃. RPBE has no dispersion term, so can put a state that dispersion binds, as it does a large adsorbed molecule, far too high. The methods' agreement is therefore also counted without it."], "members": [{"member": "NSi₂H₆", "r²SCAN+rVV10": -0.58, "HSE06-D3(BJ)": -0.77, "rev-vdW-DF2": -0.55, "RPBE": 0.36, "ωB97M-V": -0.65}, {"member": "NiPr₂", "r²SCAN+rVV10": -0.66, "HSE06-D3(BJ)": -0.76, "rev-vdW-DF2": -0.57, "RPBE": 0.5, "ωB97M-V": -0.74}, {"member": "SiH₃", "note": "Its own record lists a doubt.", "r²SCAN+rVV10": -0.38, "HSE06-D3(BJ)": -0.5, "rev-vdW-DF2": -0.36, "RPBE": 0.24, "ωB97M-V": -0.43}], "agreement": {"margin": 0.03, "all methods but RPBE": {"on_each_member's_sign": {"agree": 3, "disagree": 0}, "on_each_pair's_order": {"agree": 2, "disagree": 0, "too_close_to_tell": 1}}, "all methods": {"on_each_member's_sign": {"agree": 0, "disagree": 3}, "on_each_pair's_order": {"agree": 0, "disagree": 3}}, "HSE06-D3(BJ) against r²SCAN+rVV10": {"on_each_member's_sign": {"agree": 3, "disagree": 0}, "on_each_pair's_order": {"agree": 2, "disagree": 0, "too_close_to_tell": 1}, "mean_difference": -0.137, "mean_absolute_difference_as_percent_of_the_mean_size": 25.3, "mean_absolute_difference_in_changes_between_members_as_percent_of_their_mean_size": 32.1}, "rev-vdW-DF2 against r²SCAN+rVV10": {"on_each_member's_sign": {"agree": 3, "disagree": 0}, "on_each_pair's_order": {"agree": 2, "disagree": 0, "too_close_to_tell": 1}, "mean_difference": 0.0467, "mean_absolute_difference_as_percent_of_the_mean_size": 8.6, "mean_absolute_difference_in_changes_between_members_as_percent_of_their_mean_size": 25.0}, "ωB97M-V against r²SCAN+rVV10": {"on_each_member's_sign": {"agree": 3, "disagree": 0}, "on_each_pair's_order": {"agree": 3, "disagree": 0}, "mean_difference": -0.0667, "mean_absolute_difference_as_percent_of_the_mean_size": 12.3, "mean_absolute_difference_in_changes_between_members_as_percent_of_their_mean_size": 10.7}, "RPBE against r²SCAN+rVV10": {"on_each_member's_sign": {"agree": 0, "disagree": 3}, "on_each_pair's_order": {"agree": 0, "disagree": 3}, "mean_difference": 0.907, "mean_absolute_difference_as_percent_of_the_mean_size": 167.9, "mean_absolute_difference_in_changes_between_members_as_percent_of_their_mean_size": 192.9}}}, {"quantity": "the reaction energy, in eV", "methods_and_checks": ["Plane-wave PAW DFT on slabs in the DFT code, with no zero-point terms. A learned potential proposed the structures, r²SCAN+rVV10 converged them, and any other method is a single point on those. This sort of step missed our check against measurements. Against 4 measured apparent activation energies, of silanes with silica's OH and of water with Al–CH₃, with zero-point terms added, r²SCAN+rVV10 was off by 0.27 eV on average (31% of their mean size), and too low in 2. On the same structures the error was 0.26 eV (30%) in HSE06-D3(BJ), 0.28 eV (33%) in rev-vdW-DF2, 0.48 eV (56%) in RPBE. Of 5 differences over 0.3 eV between those cases, r²SCAN+rVV10 had the right sign in 3, and was off by 0.45 eV (55%) on average. One reference was measured in supercritical CO₂, and one is our slope through two measured rates. No barrier of a metal precursor, or on a nitride, was checked. As a rough test of energies, one molecule's ligand exchanges in r²SCAN+rVV10 released this share of a whole cycle's measured heat, which includes the film's condensation: 72% for Al₂O₃. RPBE has no dispersion term, so can put a state that dispersion binds, as it does a large adsorbed molecule, far too high. The methods' agreement is therefore also counted without it."], "members": [{"member": "NSi₂H₆", "r²SCAN+rVV10": -0.59, "HSE06-D3(BJ)": -0.66, "rev-vdW-DF2": -0.55, "RPBE": -0.21, "ωB97M-V": -0.62}, {"member": "NiPr₂", "r²SCAN+rVV10": -0.86, "HSE06-D3(BJ)": -0.91, "rev-vdW-DF2": -0.79, "RPBE": -0.52, "ωB97M-V": -0.86}, {"member": "SiH₃", "note": "Its own record lists a doubt.", "r²SCAN+rVV10": -1.13, "HSE06-D3(BJ)": -1.11, "rev-vdW-DF2": -1.05, "RPBE": -0.5, "ωB97M-V": -1.24}], "agreement": {"margin": 0.03, "all methods but RPBE": {"on_each_member's_sign": {"agree": 3, "disagree": 0}, "on_each_pair's_order": {"agree": 3, "disagree": 0}}, "all methods": {"on_each_member's_sign": {"agree": 3, "disagree": 0}, "on_each_pair's_order": {"agree": 2, "disagree": 0, "too_close_to_tell": 1}}, "HSE06-D3(BJ) against r²SCAN+rVV10": {"on_each_member's_sign": {"agree": 3, "disagree": 0}, "on_each_pair's_order": {"agree": 3, "disagree": 0}, "mean_difference": -0.0333, "mean_absolute_difference_as_percent_of_the_mean_size": 5.4, "mean_absolute_difference_in_changes_between_members_as_percent_of_their_mean_size": 16.7}, "rev-vdW-DF2 against r²SCAN+rVV10": {"on_each_member's_sign": {"agree": 3, "disagree": 0}, "on_each_pair's_order": {"agree": 3, "disagree": 0}, "mean_difference": 0.0633, "mean_absolute_difference_as_percent_of_the_mean_size": 7.4, "mean_absolute_difference_in_changes_between_members_as_percent_of_their_mean_size": 7.4}, "ωB97M-V against r²SCAN+rVV10": {"on_each_member's_sign": {"agree": 3, "disagree": 0}, "on_each_pair's_order": {"agree": 3, "disagree": 0}, "mean_difference": -0.0467, "mean_absolute_difference_as_percent_of_the_mean_size": 5.4, "mean_absolute_difference_in_changes_between_members_as_percent_of_their_mean_size": 20.4}, "RPBE against r²SCAN+rVV10": {"on_each_member's_sign": {"agree": 3, "disagree": 0}, "on_each_pair's_order": {"agree": 2, "disagree": 0, "too_close_to_tell": 1}, "mean_difference": 0.45, "mean_absolute_difference_as_percent_of_the_mean_size": 52.3, "mean_absolute_difference_in_changes_between_members_as_percent_of_their_mean_size": 53.7}}}]}